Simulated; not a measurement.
{"formula": "Cu3NbTe4", "space_group": "P-43m", "property": "point defect", "of": {"defect": "V on Nb's site"}, "method": {"name": "DD-RSH-CAM supercell at one k-point, with the atoms held where r²SCAN+rVV10 left them after a search in PBEsol, and corrected for its size", "program": "Our DFT code for the hybrid's energies, with VASP 6.6.1 for the search and the defect's orbitals, our DFT code for the band gap and the permittivities, and pydefect 0.10.1 for the correction", "known_error": "Only four levels of V to Ni in semiconductors were checked, which were 0.5 eV from measured ones on average and up to 1.2. Those checks against measurement, and any on this hybrid's levels in the notes, took its energies from VASP, and weren't repeated with our DFT code's, which are used here."}, "notes": ["Charges from +2 to −2 were calculated, in a supercell of 48 atoms whose images lie 10.2 Å apart. There, at one mean-value k-point, away from Γ, VASP relaxed 22 defect structures with PBEsol, and then, with r²SCAN+rVV10, the best at each charge that the defect held. A relaxation stops, often at its first step in the second functional, once it is predicted to gain under 4 meV more in the first or 8 meV in the second, and that gain is counted. One that runs out of steps may have up to 50 meV left. The size correction (after Kumagai and Oba) uses a static permittivity of 9.8.", "Where V has a partly filled d or f shell, its levels are less sure, since its structures and spins come from semilocal functionals, and a hybrid too can misplace such a shell.", "An electron that might trap itself beside it wasn't sought. Only the nearest neighbours are listed, so longer bonds may be left out.", "The remaining notes are on the crystal's structure and ground state.", "r²SCAN+rVV10 puts Cu's and Ag's filled d levels too high, so such a compound's gap is typically 0.6 to 1.1 eV too narrow, and can close."], "values": {"host_band_gap_eV": 1.63, "stable_charges": [0, -1, -2], "transition_levels": [{"charges": "0/-1", "above_valence_band_eV": 0.4, "below_conduction_band_eV": 1.23}, {"charges": "-1/-2", "above_valence_band_eV": 1.08, "below_conduction_band_eV": 0.55}]}, "structure": {"cell": {"a": 5.906}, "sites": [["Cu", "3c", 0, 0.5, 0.5], ["Nb", "1b", 0.5, 0.5, 0.5], ["Te", "4e", 0.2408, 0.2408, 0.2408]], "relaxed_in": "r²SCAN+rVV10", "starting_structure": "a calculated one from the Materials Project"}, "ground_state": {"method": "r²SCAN+rVV10", "program": "our DFT code", "energy_above_hull_meV_per_atom": 0, "magnetic_order": "none"}, "notes_on_the_results": {"notes": ["VASP then ran DD-RSH-CAM on three of the defect's structures and on the perfect cell, with the atoms held. Those are the states that were stable in r²SCAN or might become so, with any other spin that lay lowest in PBEsol but that neither of the two could hold, and the hybrid hasn't tested any other charge. The valence-band top is the perfect cell's highest level, moved by r²SCAN's step from its k-point to the true top, and the gap of 1.6 eV is DD-RSH-CAM's by our DFT code. These values leave out spin–orbit coupling, which narrows the ground state's gap by 0.08 eV. DD-RSH-CAM's share of exact exchange falls from 100% at short range to 11% at long range, which is the inverse of the crystal's electronic permittivity, and is half way between at 0.4 Å. Where a band edge is made of d levels whose shell isn't full, DD-RSH-CAM's gap can be far too wide: by 1 to 3 eV in the monoxides from MnO to NiO (Liu et al., 2020, J. Phys.: Condens. Matter 32, 015502). In our tests it is 0.7 eV too wide in TiO₂, whose shell is empty, and in LiCoO₂, whose cobalt has no moment, it is 6.5 eV where HSE06 gives 4.2. In our tests DD-RSH-CAM gives Cu₂O its measured gap, but makes those of CuCl, CuBr and CuI 0.5 to 0.8 eV too wide. Our DFT code then ran each of VASP's DD-RSH-CAM supercells again, with its own PAW files, starting from VASP's spins, and sought no other spin. The hybrid's energies and forces, the potentials for its size corrections and the perfect cell's levels are all our DFT code's. VASP's runs give only the shapes and heights of the defect's orbitals, which decide whether a state counts, and the atoms' shares of the spin.", "As the Fermi level rises through the gap, the defect's charge goes from 0 to −1, then −2. (0/−1) lies 0.40 eV above the valence-band top and 1.23 eV below the conduction-band bottom. (−1/−2) lies 1.08 eV above the valence-band top and 0.55 eV below the conduction-band bottom. No positive state was found to be stable in the gap.", "Counting from the valence-band top, the study from r²SCAN+rVV10's energies, in HSE06's gap of 1.5 eV, has (0/−1) at 1.32 eV. That puts (0/−1) 0.20 eV below HSE06's conduction-band bottom.", "At a charge of 0, it has 4 Te at 2.57 Å and 6 Cu at 2.93 to 2.96 Å, where Nb had 4 Te at 2.65 Å and 6 Cu at 2.95 Å. At a charge of −1, with one unpaired electron and 68% of the atoms' spin on one V, it has 4 Te at 2.61 Å and 6 Cu at 2.94 to 2.98 Å, where Nb had 4 Te at 2.65 Å and 6 Cu at 2.95 Å. At a charge of −2, with two unpaired electrons and 90% of the atoms' spin on one V, it has 4 Te at 2.66 Å and 6 Cu at 2.94 to 2.97 Å, where Nb had 4 Te at 2.65 Å and 6 Cu at 2.95 Å."]}, "run_times": {"this_property": ["Our DFT code, r²SCAN DFPT permittivity and Born charges with their ground state (8 atoms, 5×5×5 k-mesh, further k-points of its own for the field's response): 46 s on 4 vCPUs (AMD EPYC).", "Our DFT code, RPA@r²SCAN dielectric matrix at one q-point with its ground state (8 atoms, 4 k-points, 859 empty bands, 150 eV screening cutoff): 8 s on 16 vCPUs (AMD EPYC).", "Our DFT code, DD-RSH-CAM single point (8 atoms, 5×5×5 k-mesh): 43 s on 16 vCPUs (AMD EPYC).", "Our DFT code, DD-RSH-CAM's screened stand-in single point with band energies (8 atoms, 5×5×5 k-mesh, bands at 5 k-points): 2.2 min on 16 vCPUs (AMD EPYC).", "Our DFT code, r²SCAN single point, 2 runs (8 atoms): 13 s (256 k-points) and 15 s (54 k-points) on 4 vCPUs.", "Our DFT code, r²SCAN single point with band energies, 3 runs (8 atoms): from 7 s (54 k-points, bands at 19 k-points) to 11 s (5×5×5 k-mesh, bands at 4 k-points) on 4 vCPUs (Intel Xeon), summing to 26 s.", "Our DFT code, HSE06 single point with band energies (8 atoms, 5×5×5 k-mesh, bands at 5 k-points): 77 s on 16 vCPUs (AMD EPYC).", "Our DFT code, r²SCAN DFPT Γ-point phonons, permittivity and Born charges with their ground state (8 atoms, 5×5×5 k-mesh, further k-points of its own for the field's response): 90 s on 16 vCPUs (AMD EPYC).", "pydefect, finite-size charge corrections, 24 runs: 2 to 4 s each on 4 vCPUs, summing to 59 s.", "Our DFT code, DD-RSH-CAM single point of a supercell, 4 runs (48 atoms, 1 k-point): from 6.0 min to 27 min (spin-polarised) on 4 vCPUs (Intel Xeon), summing to 64 min.", "Its runs, timed or not, include those on the perfect crystal, and the semilocal search for the defect's structures."]}}